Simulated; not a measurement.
{"formula": "La13In2", "space_group": "P-1", "property": "orbital make-up of the electronic states", "method": {"name": "r²SCAN, with Löwdin's projections of the states", "program": "our DFT code", "known_error": "In our tests on 61 crystals, our DFT code and VASP agreed within 0.05 eV on a centre and 1 point on a share nine times in ten, but another choice of orbitals often changes a share by 10 to 60% of itself, and typically moves a centre by 0.1 eV, or by 0.3 for an early metal's d and 0.7 for a metal's p."}, "notes": ["Our DFT code projects the states on free atoms' orbitals, made orthogonal by Löwdin's method, and our own script averages over energy, so counts and shares are approximate."], "caution": "The crystal's structure or ground state is in some doubt; see the notes after the results.", "values": {"filled_shells": null, "shares_at_the_fermi_level_percent": null}, "structure": {"cell": {"a": 6.708, "b": 8.911, "c": 10.105, "alpha": 68.68, "beta": 77.06, "gamma": 81.73}, "sites": [["La", "1a", 0, 0, 0], ["La", "2i", 0.0552, 0.427, 0.7169], ["La", "2i", 0.2106, 0.1773, 0.2343], ["La", "2i", 0.2546, 0.5994, 0.9418], ["La", "2i", 0.2791, -0.023, 0.6428], ["La", "2i", 0.4401, 0.3714, 0.43], ["La", "2i", 0.4781, 0.7946, 0.1453], ["In", "2i", 0.1218, 0.778, 0.4473]], "relaxed_in": "r²SCAN", "starting_structure": "a calculated one from the Alexandria database"}, "ground_state": {"method": "r²SCAN", "program": "our DFT code", "energy_above_hull_meV_per_atom": 34, "magnetic_order": "antiferromagnetic"}, "notes_on_the_results": {"notes": ["A run for this analysis departs from the ground state's: a moment differs by 0.24 μB. So one of the two isn't converged, or they are in different states. For that reason its figures, which follow, don't count as the crystal's values. Filled states per atom, of the shells that this analysis covers, with their centre, and in brackets their mean energies around the 10% and the 90% mark: La 5d, 2.2 electrons at −0.92 eV (−2.12 to −0.18); La 4f, 0.1 electrons at −0.58 eV (−1.51 to −0.08); In 5s, 1.2 electrons at −5.37 eV (−5.62 to −4.48); In 5p, 2.0 electrons at −1.44 eV (−2.13 to −0.40). Energies are from the Fermi level, and states are counted down to −12 eV, or −17 for La 5d, In 5s and In 5p. A shell may have gaps between its marks, and a little weight in a distant band can pull either one far out. The d shell of La is wide enough to take in part of its neighbours' states, so its count can be too high. The f shell of La is empty in the free atom, so what is counted in it is mixed in from other states, and depends much on the projection.", "A run for this analysis departs from the ground state's: a moment differs by 0.24 μB. So one of the two isn't converged, or they are in different states. For that reason its figures, which follow, don't count as the crystal's values. States at the Fermi level, per eV and per atom of each element: La 5d 0.944, La 4f 0.104, In 5s 0.028 and In 5p 0.369. So the states there are 77% La 5d, 8% La 4f, 5% In 5p and 10% in other orbitals. The d shell of La is wide enough to take in part of its neighbours' states, so its share can be too high. The f shell of La is empty in the free atom, so its share depends much on the projection. All the states, of both spins, per eV and atom: 1.067 at the Fermi level. Below it they average 1.381 over 0.3 eV and 1.352 over 1.5 eV, and above it 1.383 and 1.732. Within 1.5 eV of the Fermi level, and averaged over about 0.1 eV, that density is highest (2.60) at the upper end of that range. It is lowest (1.07) at the Fermi level.", "The remaining notes are on the crystal's structure and ground state.", "The crystal's relaxation moved far from the starting structure.", "Only some starts reach its moments, and DFT often gives such a metal moments that the real one lacks, so this one's may not be real."]}, "run_times": {"this_property": ["Our DFT code, r²SCAN single point with density of states, 4 runs (30 atoms, 378-point k-mesh for the density of states, spin-polarised): from 34 min (60 k-points) to 2.9 h (210 k-points) on 32 vCPUs (Intel Xeon), summing to 5.6 h."]}}